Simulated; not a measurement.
{"formula": "CeAcBeN3", "space_group": "P2_1/m", "property": "relaxed structure and formation energy", "method": {"name": "r²SCAN", "program": "dft", "known_error": "On compounds other than oxides and halides in our tests, it missed measured formation enthalpies by 0.06 eV per atom and volumes by 1.6% on average."}, "notes": ["A learned potential took the relaxation's first steps, and DFT finished it. No distortion of lower symmetry was looked for, except any that an order of spins or orbitals brings, so the crystal may be unstable against one.", "The values with spin–orbit coupling rest on a further run, with no atom moved. All the others leave it out.", "The hull is built from a list of measured and predicted phases of these elements, in the same method. Most of those were relaxed by a learned potential and then loosely by DFT, which in a few left the potential's cell as it was.", "A label such as N1 counts that element's sites, in the structure's order.", "The formation energy is relative to fcc Ce, hcp Be, fcc Ac and N₂ molecules.", "Our list of phases has no other structure of this formula, so none was compared.", "Actinium has no stable isotope, so this crystal is radioactive.", "The gap in r²SCAN is typically 20 to 30% too narrow, by our tests."], "values": {"formation_energy_eV_per_atom": -1.388, "energy_above_hull_meV_per_atom": 0, "cohesive_energy_eV_per_atom": 5.67, "band_gap_eV": 1.12, "gap_is_direct": false, "least_direct_gap_eV": 1.27, "density_g_per_cm3": 7.54, "volume_Å3_per_atom": 15.35, "magnetic_order": "none", "formation_energy_with_spin_orbit_eV_per_atom": -1.389, "band_gap_with_spin_orbit_eV": 1.1, "least_direct_gap_with_spin_orbit_eV": 1.26, "dimensions_of_bonding": 3, "is_polar": false, "nearest_neighbours_Å": {"Be–N": 1.68, "Ce–N": 2.34, "Ac–N": 2.64}, "neighbours": {"Ce": "6 N (2 at 2.34 and 4 at 2.43 Å), 2 Be at 2.88 Å, 4 Ce (2 at 3.50 and 2 at 3.60 Å) and 4 Ac (1 at 3.67, 2 at 3.80 and 1 at 3.87 Å) [CeN₆ octahedron, angles 77 to 112°; 1 more Be at 3.83 Å]", "Be": "4 N (1 at 1.68, 1 at 1.69 and 2 at 2.00 Å, the nearest two 121° apart) [BeN₄, with angles of 99, 108, 121 and 122°]", "Ac": "7 N at 2.64 to 2.85 Å, 3 Be at 3.01 Å, 4 Ac (2 at 3.50 and 2 at 4.12 Å) and 4 Ce (1 at 3.67, 2 at 3.80 and 1 at 3.87 Å) [1 more N at 3.40 Å]", "N1": "3 Be (1 at 1.68 and 2 at 2.00 Å), 1 Ce at 2.34 Å and 2 Ac at 2.77 Å", "N2": "1 Be at 1.69 Å, 2 Ce at 2.43 Å and 3 Ac (1 at 2.64 and 2 at 2.85 Å)", "N3": "3 Ce (1 at 2.34 and 2 at 2.43 Å) and 2 Ac at 2.70 Å"}, "shortest_distances_of_other_pairs_Å": {"Be–Be": 2.39}, "lowest_mixture_of_other_formulas": [{"formula": "Ce4AcN6", "space_group": "Cmcm", "share_of_atoms": 0.458, "formation_energy_eV_per_atom": -1.57, "structure_is_from": "Alexandria"}, {"formula": "Be3N2", "space_group": "Ia-3", "share_of_atoms": 0.278, "formation_energy_eV_per_atom": -1.219, "structure_is_from": "the Materials Project"}, {"formula": "AcN", "space_group": "P6_3mc", "share_of_atoms": 0.222, "formation_energy_eV_per_atom": -1.291, "structure_is_from": "the Materials Project"}, {"formula": "AcN2", "space_group": "C2/c", "share_of_atoms": 0.042, "formation_energy_eV_per_atom": -0.937, "structure_is_from": "Alexandria"}], "energy_above_that_mixture_meV_per_atom": -4}, "structure": {"cell": {"a": 7.15, "b": 3.502, "c": 7.527, "beta": 102.16}, "sites": [["Ce", "2e", 0.1831, 0.25, 0.1585], ["Be", "2e", 0.604, 0.25, 0.5692], ["Ac", "2e", 0.2232, 0.25, 0.6798], ["N", "2e", 0.4857, 0.25, 0.3515], ["N", "2e", 0.8455, 0.25, 0.625], ["N", "2e", 0.8494, 0.25, 0.0697]], "relaxed_in": "r²SCAN", "before_relaxation": {"source": "a calculated one from the Alexandria database", "space_group": "P2_1/m", "cell": {"a": 7.156, "b": 3.507, "c": 7.534, "beta": 101.78}, "sites": [["Ce", "2e", 0.1835, 0.25, 0.1577], ["Be", "2e", 0.6039, 0.25, 0.5706], ["Ac", "2e", 0.2223, 0.25, 0.6782], ["N", "2e", 0.4863, 0.25, 0.3515], ["N", "2e", 0.8462, 0.25, 0.6256], ["N", "2e", 0.85, 0.25, 0.071]]}}, "notes_on_the_results": {"notes": ["Through its 6 N, Ce shares edges with 4 Ce, 2 Be and 4 Ac, and corners with 1 Be and 6 Ac. Through its 4 N, Be shares edges with 2 Ce, 2 Be and 3 Ac, and corners with 1 Ce, 2 Be (Be–N–Be 122°) and 3 Ac. Through its 7 N, Ac shares faces with 2 Ac, edges with 4 Ce, 3 Be and 2 Ac, and corners with 6 Ce and 3 Be.", "The relaxed crystal is itself among the listed phases, one from Alexandria.", "No moments survive from a start with parallel spins.", "The band gap is indirect, from the zone-boundary point k = (0, 0, 0.5) to Γ. The least direct gap lies at Γ. Here k is in the reciprocal axes of the conventional cell."]}, "run_times": {"relaxation_and_ground_state": ["The learned potential PET-MAD, first guess at the structure, which DFT may not use (12 atoms): 13 s on 4 vCPUs (AMD EPYC).", "r²SCAN single point, 3 runs (12 atoms): from 18 s (36 k-points) to 76 s (210 k-points) on 4 vCPUs (Intel Xeon), summing to 2.7 min.", "r²SCAN relaxation (12 atoms, 48 k-points, 9 steps): 2.0 min on 4 vCPUs (Intel Xeon).", "r²SCAN single point with band energies (12 atoms, 48 k-points, bands at 124 k-points): 8 s on 16 vCPUs (AMD EPYC).", "r²SCAN single point with band energies, 3 runs (12 atoms, 48 k-points): from 22 s (bands at 6 k-points) to 31 s (bands at 38 k-points) on 4 vCPUs (Intel Xeon), summing to 77 s.", "r²SCAN+SOC single point with band energies (12 atoms, 36 k-points, bands at 14 k-points): 21 s on 16 vCPUs (AMD EPYC).", "Together these used 33 vCPU-minutes."]}}